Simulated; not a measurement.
{"formula": "Sr6SnO8", "space_group": "Fm-3m", "property": "large polarons", "method": {"name": "r²SCAN, by Fröhlich's model and Feynman's solution of it, from the band masses, the Born charges and the vibrations at Γ", "program": "dft", "known_error": "In our tests on six simple semiconductors and halides, the electrons' coupling lay within 20% of the value that follows from measurements in five (listed by Devreese, arXiv:cond-mat/0004497) and was half of it in CuCl (whose measured phonon we took from memory), and holes, edges of d or f bands and compounds of Pb, Bi or Po weren't tested."}, "notes": ["Spin–orbit coupling is left out. Where an edge is made of the levels of Sn, other than s levels, it can change that carrier's mass severalfold, and the other values change with the mass.", "Masses are in electron masses, at the polar phonons' energy from each band edge, and α is the Fröhlich coupling. The model leaves out short-range forces, which can trap a carrier whatever its α.", "The remaining notes are on the crystal's structure and ground state.", "The gap in r²SCAN is typically 20 to 30% too narrow, by our tests."], "values": {"electron_frohlich_coupling": 2.1, "electron_polaron_binding_meV": 127, "electron_polaron_mass_m_e": 0.61, "hole_frohlich_coupling": 4.69, "hole_polaron_binding_meV": 295, "hole_polaron_mass_m_e": null, "mean_longitudinal_polar_phonon_meV": 59}, "structure": {"cell": {"a": 10.135}, "sites": [["Sr", "24d", 0, 0.25, 0.25], ["Sn", "4a", 0, 0, 0], ["O", "8c", 0.25, 0.25, 0.25], ["O", "24e", 0.2105, 0, 0]], "relaxed_in": "r²SCAN", "starting_structure": "a calculated one, made by putting other elements into a structure from the Materials Project or the Crystallography Open Database and relaxing it with the learned potential PET-OMat"}, "ground_state": {"method": "r²SCAN", "program": "dft", "energy_above_hull_meV_per_atom": 31, "magnetic_order": "none"}, "notes_on_the_results": {"notes": ["ε∞ is 3.35 and ε₀ is 12.1, and 1/ε∞ − 1/ε₀, as a mean over directions, is 0.216. The longitudinal polar modes that screen most lie between 50 and 63 meV.", "Electrons, at Γ: the conductivity mass is 0.41, and α uses ⟨√m⟩² = 0.40. Summed over the polar modes, α is 2.10, and with a mean phonon of 59 meV the length √(ħ/2mω) is 12.7 Å. The polaron is bound by 127 meV, and its mass is 0.61.", "Holes, at X: the conductivity mass is 1.6, and α uses ⟨√m⟩² = 2.0, over 2 bands. Summed over the polar modes, α is 4.69, and with a mean phonon of 59 meV the length √(ħ/2mω) is 5.7 Å. The polaron is bound by 295 meV, and its mass is 12. With the band's anisotropy, the coupling adds to the polaron's mass, to first order, as α = 7.88 would in a round band. The bands' mixing, which is left out, would make the polaron heavier. By direction and band, the masses run from about 0.84 to 34 or more, so one mass stands for them only roughly. The polaron's mass counts as no value, since at so strong a coupling it rises steeply with any error in α, and the carrier may trap itself. Another valley at Γ, 0.11 eV further from the gap, is left out.", "Each band within 0.12 eV of an edge is calculated out to 0.4 Å⁻¹ from it, and interpolated smoothly between the calculated directions. The conductivity mass is from the carriers' mean squared speed in those bands, by Boltzmann's weights. Their kT is set to two fifths of the phonons' energy, so that a parabolic band's current would be carried at that energy.", "For the coupling and the range of masses, a band is taken as a parabola in each direction, which understates α and the polaron's mass where it flattens further out. Where it doesn't reach the phonons' energy, the parabola is fitted where it comes nearest to that, and is rough. In the coupling, a split-off band counts by its Boltzmann factor at 300 K, or is left out if it's over 0.04 eV away and flat in some direction. A polaron's mass is the conductivity mass times the factor that Feynman's whole solution gives for the ellipsoid that best fits its band."]}, "run_times": {"this_property": ["r²SCAN DFPT Γ-point phonons, permittivity and Born charges with their ground state (15 atoms, 4×4×4 k-mesh, 4×4×4 k-mesh for the field's response in a reduced basis): 4.0 min on 16 vCPUs (Intel Xeon).", "r²SCAN single point with band energies, 3 runs (15 atoms, 4×4×4 k-mesh): from 7 s (bands at 2 k-points) to 18 s (bands at 49 k-points) on 4 vCPUs (Intel Xeon), summing to 32 s.", "r²SCAN single point with band energies (15 atoms, 4×4×4 k-mesh, bands at 56 k-points): 5 s on 16 vCPUs (AMD EPYC).", "Together these used 68 vCPU-minutes."]}}